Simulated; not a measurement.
{"formula": "MnNi14Cu", "space_group": "P4/mmm", "property": "plasma frequency and Fermi velocity", "method": {"name": "r²SCAN", "program": "The DFT code and BoltzTraP2 26.3.1", "known_error": "In our tests on 28 metals, its plasma frequencies missed the measured ones by 13% in the median and were mostly too high, most of all in the magnets Fe and FeSn, at 1.7 and 2.6 times the measured."}, "notes": ["BoltzTraP2 interpolated the bands from 1869 irreducible k-points. The sums over the Fermi surface are at 300 K, without spin–orbit coupling. The plasma frequency is Drude's, unscreened. All electrons are taken to have one mean free path λ, which isn't calculated. Correlations that make electrons heavier are left out.", "These are the figures of the magnetic order that is given, and can change much with that order.", "The remaining notes are on the crystal's structure and ground state.", "r²SCAN can give a metal moments that are too large, or that the real one lacks, and can choose the wrong order."], "structure": {"cell": {"a": 4.954, "c": 6.995}, "sites": [["Mn", "1a", 0, 0, 0], ["Ni", "1b", 0, 0, 0.5], ["Ni", "1d", 0.5, 0.5, 0.5], ["Ni", "2e", 0, 0.5, 0.5], ["Ni", "2f", 0, 0.5, 0], ["Ni", "8r", 0.251, 0.251, 0.2545], ["Cu", "1c", 0.5, 0.5, 0]], "relaxed_in": "r²SCAN", "starting_structure": "a calculated one from the Alexandria database"}, "values": {"plasma_frequency_eV": 5.69, "rms_fermi_velocity_1e5_m_per_s": 3.62, "resistivity_times_mean_free_path_1e-16_ohm_m2": 8.57, "lowest_plasma_frequency_eV": 5.57, "highest_plasma_frequency_eV": 5.75, "resistivity_times_mean_free_path_along_best_axis_1e-16_ohm_m2": 8.25, "resistivity_times_mean_free_path_along_worst_axis_1e-16_ohm_m2": 9.28, "spin_polarisation_of_current_percent": 71}, "ground_state": {"method": "r²SCAN", "program": "dft", "energy_above_hull_meV_per_atom": 24, "magnetic_order": "ferromagnetic"}, "notes_on_the_results": {"notes": ["The plasma frequency is 5.75 eV in the ab plane and 5.57 along c, with a root mean square of 5.69.", "The resistivity times λ is 8.25 × 10⁻¹⁶ Ω m² in the ab plane and 9.28 along c, with a harmonic mean of 8.57.", "The mean plasma frequency is 5.26 eV for the majority spin and 2.18 eV for the minority spin, which add in squares. In these sums the two spins have 0.15 and 0.86 states per eV and atom, with root-mean-square velocities of 8.68 and 1.50 × 10⁵ m/s. With one relaxation time, the current's spin polarisation is 71%, in favour of the majority spin."]}, "run_times": {"this_property": ["r²SCAN single point with band energies, 23 runs (16 atoms, 1,200 k-points, spin-polarised): from 71 s (bands at 126 k-points) to 3.2 min (bands at 234 k-points) on 16 vCPUs (Intel Xeon), summing to 47 min.", "BoltzTraP2, band interpolation and Boltzmann transport, 5 runs (16 atoms): from 40 s (29 bands, 60 irreducible k-points) to 75 s (31 bands, 1,869 irreducible k-points) on 4 vCPUs (Intel Xeon), summing to 4.2 min.", "Together these used 13 vCPU-hours."]}}